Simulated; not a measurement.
{"formula": "SrGe2F11", "space_group": "Ima2", "property": "band gap and magnetic moments under pressure", "method": {"name": "r²SCAN, from cells of slightly less and more volume with the shape and atoms relaxed, at 0 K", "program": "dft", "known_error": "In our tests of r²SCAN on nine mostly stiff crystals without moments, the gap's dE/d ln V was on average 1.0 eV from the measured one and its dE/dP 7 meV per GPa, though a soft crystal's error per GPa can be many times that, and those tests say nothing of a magnet's slopes."}, "notes": ["The remaining notes are on the crystal's structure and ground state.", "Where the moments lie on non-metals, the gap in r²SCAN can be far narrower than a hybrid functional's.", "r²SCAN can choose the wrong magnetic order, or give one to a crystal that really has none."], "caution": "Some of these results are doubtful; see the notes after them.", "structure": {"cell": {"a": 10.688, "b": 9.776, "c": 8.714}, "sites": [["Sr", "4a", 0, 0, 0], ["Ge", "4b", 0.25, 0.2533, 0.2462], ["Ge", "4b", 0.25, 0.7654, 0.2873], ["F", "4b", 0.25, 0.1078, 0.3843], ["F", "4b", 0.25, 0.1014, 0.6071], ["F", "4b", 0.25, 0.6617, 0.9667], ["F", "8c", 0.1325, 0.1561, 0.8459], ["F", "8c", 0.1328, 0.1617, 0.1462], ["F", "8c", 0.1355, 0.6372, 0.3165], ["F", "8c", 0.1362, 0.6408, 0.6836]], "relaxed_in": "r²SCAN", "starting_structure": "a calculated one from the Alexandria database"}, "values": {"gap_slope_with_pressure_meV_per_GPa": 53.4, "gap_slope_with_log_volume_eV": -1.86, "least_direct_gap_slope_with_log_volume_eV": -2.13, "log_moment_slope_with_log_volume": 0.0, "hydrostatic_bulk_modulus_GPa": 34.8}, "ground_state": {"method": "r²SCAN", "program": "dft", "energy_above_hull_meV_per_atom": 67, "band_gap_eV": 1.03, "magnetic_order": "antiferromagnetic"}, "notes_on_the_results": {"notes": ["With 2% less and more volume (steps of 0.02 in ln V), and the shape and atoms relaxed, in the same magnetic order, the pressure changes by +0.73 and −0.66 GPa, which is a bulk modulus of 34.8 GPa. Each 1% of volume changes a by 0.30%, b by 0.34% and c by 0.37%.", "The r²SCAN gap changes by +36 meV when squeezed and by −38 meV when stretched, so dE/d ln V is −1.86 eV and dE/dP is 53.4 meV per GPa.", "The least direct gap changes by +42 meV when squeezed and by −43 meV when stretched, so its dE/d ln V is −2.13 eV and its dE/dP is 61.1 meV per GPa.", "The integral of the spin density's size, which is 0.08 μB per atom, changes by +0.01% when squeezed and by 0.00% when stretched, so d ln m/d ln V is 0.00.", "A small strain leads to a lower energy, so the structure may be unstable, and these results are for it with its symmetry kept.", "The remaining notes are on the crystal's structure and ground state.", "The crystal's relaxation moved far from the starting structure."]}, "run_times": {"this_property": ["r²SCAN relaxation in a fixed cell, 6 runs (28 atoms, 96 k-points, spin-polarised): from 75 s (2 steps) to 7.2 min (7 steps) on 16 vCPUs (Intel Xeon), summing to 20 min.", "r²SCAN single point with band energies, 3 runs (28 atoms, 96 k-points, bands at 53 k-points, spin-polarised): 1.7 to 2.4 min each on 16 vCPUs (Intel Xeon), summing to 6.1 min.", "Together these used 6.9 vCPU-hours."]}}